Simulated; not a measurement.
{"formula": "Ti4VIr3", "space_group": "Pmmm", "property": "magnetocrystalline anisotropy and orbital moments", "method": {"name": "r²SCAN with spin–orbit coupling, in the projected form, by second variation, summed by tetrahedra", "program": "dft", "known_error": "On 20 ferromagnetic metals in our tests, given their measured structures and orders, it had the measured easy direction for 16 and the anisotropy constant within a factor of two for 10, but another order can reverse its sign. r²SCAN has no unique form for spins that can tilt. On 60 random magnets with small cells, in the DFT code but with smearing, older PAW data and coarser k-meshes, the spin–orbit part in its multicollinear form, which we trust less, differed from the projected form's by a median of 21%, and had the other sign for 6. In the projected form, second variation came within 10% of self-consistent runs for 56 of the 58 of those that had both."}, "notes": ["With so heavy an element, second variation can be a third off a self-consistent result.", "The anisotropy is for 0 K, and includes the dipolar energy. We haven't tested the orbital moments against measurements.", "An element's sites are numbered as they come in the structure.", "The remaining notes are on the crystal's structure and ground state.", "r²SCAN can give a metal moments that are too large, or that the real one lacks, and can choose the wrong order."], "caution": "The crystal's structure or ground state is in some doubt; see the notes after the results.", "values": {"anisotropy_constant_MJ_per_m3": 0.082, "anisotropy_energy_meV_per_magnetic_atom": 0.06, "easy_axis": "c", "hard_axis": "a", "direction_is_clear_of_the_k_point_error": false, "orbital_moments_μB": {"spins along c": {"Ti1": 0.001, "Ti2": 0.005, "Ti3": 0.002, "V": 0.002, "Ir2": 0.002}, "spins along b": {"Ti1": 0.004, "Ti2": 0.001, "Ti3": 0.001, "V": 0.005, "Ir2": 0.002}}}, "structure": {"cell": {"a": 3.084, "b": 4.386, "c": 8.708}, "sites": [["Ti", "1a", 0, 0, 0], ["Ti", "1c", 0, 0, 0.5], ["Ti", "2r", 0, 0.5, 0.2425], ["V", "1f", 0.5, 0.5, 0], ["Ir", "1h", 0.5, 0.5, 0.5], ["Ir", "2s", 0.5, 0, 0.2526]], "relaxed_in": "r²SCAN", "starting_structure": "a calculated one from the Alexandria database"}, "ground_state": {"method": "r²SCAN", "program": "dft", "energy_above_hull_meV_per_atom": 42, "magnetic_order": "ferromagnetic", "kind_of_order_is_decided_in_this_method": false}, "notes_on_the_results": {"notes": ["Spin–orbit coupling is added to the collinear state by second variation. In r²SCAN the spin moments within atomic spheres are Ti1 −0.04, Ti2 −0.03, Ti3 −0.06, V 0.63, Ir1 −0.04 μB.", "The easiest direction comes out as c. Spins along b cost 0.060 meV per magnetic atom more, and along a, the hardest, 0.118. The barrier between the first two is K = 0.082 MJ/m³, to within about 0.048 from the k-points and how they are summed. K is too near its error, so which direction is easier isn't settled.", "In meV per magnetic atom, the energy along b less that along c is made of +0.054 from spin–orbit coupling in second variation with smearing, +0.008 from removing the smearing and −0.002 from the dipolar fields between the atoms (without a sample's shape). Half the change in each element's spin–orbit energy is Ti +0.006, V +0.001, Ir +0.026. That splits what two elements cause together equally between them, and would add up to the first part if second order were exact. Here the shares add up to +0.034, which is far from it, so they are at best a rough guide to which element causes the anisotropy.", "Orbital moments are means over a site's atoms, projected on orthogonalised (Löwdin) atomic orbitals, in second variation, and positive where parallel to the atom's spin.", "The dipolar part is summed over the spin density of the run without spin–orbit coupling. It leaves out each atom's field on itself, taking an atom to be all the points that lie nearest to it.", "In its projected form, r²SCAN sees the spin density only along the direction that is being tested, so a tilt of the spins away from that direction has no exchange field.", "The finest k-mesh has 3,920 points. The directions' energies are summed on it by tetrahedra, which have no smearing but converge more slowly with the k-mesh. The density, the spin and orbital moments and the elements' shares have a Gaussian smearing of 0.1 eV. The PAW data and the cutoff, of 627 eV, are the defaults of the DFT code.", "The remaining notes are on the crystal's structure and ground state.", "Another structure of this formula, one built by analogy with a form of Ti₄MoIr₃, in space group I4/mmm, lies 37 meV per atom below the crystal.", "The magnetic order is undecided, since the lowest states are too close to rank with confidence."]}, "run_times": {"this_property": ["r²SCAN single point (8 atoms, 490 k-points, spin-polarised): 78 s on 4 vCPUs (Intel Xeon).", "NumPy and SciPy, dipolar sum over the spin density: 6 s on 4 vCPUs (Intel Xeon).", "r²SCAN single point with force-theorem magnetic anisotropy, continued from the converged state (8 atoms, 490 k-points, 3,920-point k-mesh for the non-self-consistent bands, spin-polarised): 8.6 min on 4 vCPUs (Intel Xeon).", "Together these used 40 vCPU-minutes."]}}